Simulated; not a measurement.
{"material": "CoSb on 4H-SiC(0001)", "family": "contacts to silicon carbide", "design": {"semiconductor": "4H-SiC", "face": "(0001)", "contact": "CoSb"}, "method": "Our DFT code. The contact is strained by up to 7% to fit the semiconductor's face, in up to eight orientations. For each, the learned potential PET-MAD searches where the two crystals end and how their outer atoms lie. Cells are ranked by its interface energy plus its energy for straining 1 nm of the contact. The lowest four, of those within 0.4 J/m² of the lowest, are relaxed in r²SCAN with PAW at 480 eV. Each alternates semiconductor and contact, with no vacuum and two interfaces, which are searched separately. Unless the face is polar, its barrier is the mean of the two. The electrostatic potential in the semiconductor's middle places the bulk's HSE06 band edges against r²SCAN's Fermi level, and the result is the mean over the cells. A cell's k-mesh is shifted to leave out the zone's centre and its other high-symmetry points, so that r²SCAN's narrow gap holds the Fermi level back less. VASP supplied the edges' small steps from the k-mesh to the true extrema, and the valence edge's rise by spin–orbit coupling.", "check_against_measurements": {"summary": "This method failed its comparison with measurements on such contacts. Against 8 published barriers of cleanly laid or reacted contacts on bare 6H-SiC, it was 0.39 eV off (root mean square), and 0.18 eV too high on average. Seven more, on oxygen-covered 3C-SiC, were 0.71 eV too low. Over all 15, the difference between two contacts was 0.51 eV off, which is worse than the 0.41 eV of predicting none, and had the right sign in only 12 of 23 pairs that differ by 0.2 eV or more. Most compounds, and interface energies, are unchecked. The calculated gaps are 0.11 to 0.14 eV under the measured ones in Hara's thesis (Kyoto University). So these values are this method's, and aren't known to be a real contact's.", "properties": {}}, "no_result": "1 of its 1 cells gave no result, as their electrons didn't reach self-consistency, their distances or energies were impossible, or their runs were lost.", "run_times": ["structure search with the learned potential PET-MAD (163 atoms): 658 s on 16 vCPUs (Intel Xeon).", "r²SCAN relaxation in our DFT code (163 atoms): 4,343 s on 16 vCPUs (Intel Xeon).", "a step, with no result: 19,806 s on 16 vCPUs (Intel Xeon)."]}